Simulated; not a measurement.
{"formula": "Ti3Zn3O", "space_group": "Fd-3m", "property": "Raman spectrum", "method": {"name": "harmonic modes at Γ, from force constants by perturbation theory in r²SCAN", "program": "The DFT code, with our own scripts for the modes and their symmetries", "known_error": "In our tests on 8 metals, half of 23 measured Raman lines were met within 2.1%, but three were 13 to 15% off."}, "notes": ["The lines' areas aren't calculated.", "The k-points can move a metal's low modes far: in our tests a denser mesh raised one by half in one metal, and made a large imaginary one real in another."], "caution": "Some of these results are doubtful; see the notes after them.", "structure": {"origin_choice": 2, "cell": {"a": 11.398}, "sites": [["Ti", "48f", 0.4446, 0.125, 0.125], ["Zn", "16c", 0, 0, 0], ["Zn", "32e", 0.2093, 0.2093, 0.2093], ["O", "16d", 0.5, 0.5, 0.5]], "relaxed_in": "r²SCAN", "starting_structure": "a calculated one from the Alexandria database"}, "values": {"lines_allowed_by_symmetry": 9, "strongest_line_cm-1": null, "strongest_line_percent_of_area": null, "strongest_line_efficiency_1e-9_per_cm_per_sr": null, "total_efficiency_1e-9_per_cm_per_sr": null, "lines": [{"frequency_cm-1": 125, "symmetry": "Eg", "kinetic_energy_and_motion": "Ti 98%"}, {"frequency_cm-1": 145, "symmetry": "T2g", "kinetic_energy_and_motion": "Zn 79%, Ti 21%"}, {"frequency_cm-1": 182, "symmetry": "Eg", "kinetic_energy_and_motion": "Zn 98%"}, {"frequency_cm-1": 187, "symmetry": "T2g", "kinetic_energy_and_motion": "Ti 88%"}, {"frequency_cm-1": 195, "symmetry": "T2g", "kinetic_energy_and_motion": "Zn 93%"}, {"frequency_cm-1": 213, "symmetry": "A1g", "kinetic_energy_and_motion": "Zn 97%"}, {"frequency_cm-1": 267, "symmetry": "A1g", "kinetic_energy_and_motion": "Ti 97%"}, {"frequency_cm-1": 280, "symmetry": "T2g", "kinetic_energy_and_motion": "Ti 84%, Zn 16%"}, {"frequency_cm-1": 294, "symmetry": "T2g", "kinetic_energy_and_motion": "Ti 100%"}], "optical_modes_by_where_symmetry_allows_them": {"Raman": "2A1g + 2Eg + 5T2g", "infrared": "8T1u", "neither Raman nor infrared": "4A2u + 4Eu + 3T1g + 5T2u"}}, "ground_state": {"method": "r²SCAN", "program": "dft", "energy_above_hull_meV_per_atom": 0, "magnetic_order": "none"}, "notes_on_the_results": {"notes": ["In r²SCAN the crystal has no gap, so any laser would be in resonance.", "A separate calculation of its harmonic spectrum, by frozen waves, found no imaginary mode at its own wavevectors."]}, "run_times": {"this_property": ["r²SCAN DFPT Γ-point phonons with their ground state (28 atoms, 6×6×6 k-mesh): 41 min on 16 vCPUs (AMD EPYC)."]}}